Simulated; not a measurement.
{"series": "Knocking atoms off bare Ru(10-10), then modified (added O: 24 in the cell, or 26.2 per nm²), along the normal", "what_changes": "the kicked atoms", "about": "These values are gathered from the members' own records, and the series may have further members that aren't given here. A pair of members is compared in the methods that have both. The methods disagree on it if two put it in opposite orders, each by more than any stated margin, and it's otherwise too close to tell if one is within that margin. Signs are counted likewise. A percentage is null where the mean size is within the margin. Agreement between methods doesn't show that they're right.", "quantities": [{"quantity": "the frozen removal energy, in eV", "methods_and_checks": ["In VASP, on few k-points. The energy to take the kicked atoms far away with every atom frozen, theirs and the slab's, as single points on the r²SCAN structure. The slab and the free atoms are each neutral, and each the lowest that a few starting spins led to. The other methods start from r²SCAN's electronic states, and only rVV10 has long-range dispersion. Nothing relaxes, so it's more than a desorption energy. It can't be measured."], "members": [{"member": "O from atom 50, with 2 bonds to Ru", "r²SCAN": 6.18, "r²SCAN+rVV10": 6.29, "PBEsol": 7.02, "RPBE": 5.84}, {"member": "Ru from atom 36, with 9 bonds to O and Ru", "r²SCAN": 9.48, "r²SCAN+rVV10": 9.81, "PBEsol": 10.86, "RPBE": 8.27}, {"member": "RuO from atom 36, with 9 bonds to O and Ru", "r²SCAN": 8.26, "r²SCAN+rVV10": 8.65, "PBEsol": 9.44, "RPBE": 6.8}], "agreement": {"margin": 0.1, "all methods": {"on_each_member's_sign": {"agree": 3, "disagree": 0}, "on_each_pair's_order": {"agree": 3, "disagree": 0}}, "r²SCAN+rVV10 against r²SCAN": {"on_each_member's_sign": {"agree": 3, "disagree": 0}, "on_each_pair's_order": {"agree": 3, "disagree": 0}, "mean_difference": 0.277, "mean_absolute_difference_as_percent_of_the_mean_size": 3.5, "mean_absolute_difference_in_changes_between_members_as_percent_of_their_mean_size": 8.5}, "PBEsol against r²SCAN": {"on_each_member's_sign": {"agree": 3, "disagree": 0}, "on_each_pair's_order": {"agree": 3, "disagree": 0}, "mean_difference": 1.13, "mean_absolute_difference_as_percent_of_the_mean_size": 14.2, "mean_absolute_difference_in_changes_between_members_as_percent_of_their_mean_size": 16.4}, "RPBE against r²SCAN": {"on_each_member's_sign": {"agree": 3, "disagree": 0}, "on_each_pair's_order": {"agree": 3, "disagree": 0}, "mean_difference": -1.0, "mean_absolute_difference_as_percent_of_the_mean_size": 12.6, "mean_absolute_difference_in_changes_between_members_as_percent_of_their_mean_size": 33.9}}}]}